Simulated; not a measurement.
{"series": "One layer on α-In₂Se₃ (fourfold side down), parallel, on a common lattice", "what_changes": "the upper layer", "about": "These values are gathered from the members' own records, and the series may have further members that aren't given here. A pair of members is compared in the methods that have both. The methods disagree on it if two put it in opposite orders, each by more than any stated margin, and it's otherwise too close to tell if one is within that margin. Signs are counted likewise. A percentage is null where the mean size is within the margin. Agreement between methods doesn't show that they're right.", "quantities": [{"quantity": "the barrier to sliding out of the lower hollow, in meV per cell"}, {"quantity": "the binding energy, in meV/Å²"}, {"quantity": "the spacing in the lower hollow, in Å", "methods_and_checks": ["Plane-wave PAW DFT in VASP, for free-standing layers with static nuclei, each in its method's own structure. Any values in HSE06 or the RPA are instead single points on the r²SCAN+rVV10 structures. Each layer's type of structure is assumed, and it may never have been made in that form. r²SCAN+rVV10's steps are 10% off measured ones in bilayers and 20% in thicker stacks, for BN and dichalcogenides. It puts MoS₂'s above those of WS₂, MoSe₂ and WSe₂, where the one study of all four puts it lowest. Barriers, binding energies and gaps weren't checked against measurements, and the one wall's width that was is 51% too large. "], "members": [{"member": "α-In₂Se₃ (fourfold side down)", "note": "In r²SCAN+rVV10, rev-vdW-DF2, rev-vdW-DF2 with spin–orbit coupling, optB86b-vdW and LDA a gap is under 0.15 eV, or closed. So small a gap is rough, since the k-mesh and the smearing can move it by a few hundredths of an eV or more. Its own record lists a doubt.", "r²SCAN+rVV10": 3.07, "LDA": 2.758}, {"member": "α-In₂Se₃ (fourfold side up)", "r²SCAN+rVV10": 3.035, "LDA": 2.677}], "agreement": {"margin": 0.005, "all methods": {"on_each_member's_sign": {"agree": 2, "disagree": 0}, "on_each_pair's_order": {"agree": 1, "disagree": 0}}, "LDA against r²SCAN+rVV10": {"on_each_member's_sign": {"agree": 2, "disagree": 0}, "on_each_pair's_order": {"agree": 1, "disagree": 0}, "mean_difference": -0.335, "mean_absolute_difference_as_percent_of_the_mean_size": 11.0, "mean_absolute_difference_in_changes_between_members_as_percent_of_their_mean_size": 131.4}}}, {"quantity": "the gap in the hollow that is lower in r²SCAN+rVV10, in eV", "methods_and_checks": ["Plane-wave PAW DFT in VASP, for free-standing layers with static nuclei, each in its method's own structure. Any values in HSE06 or the RPA are instead single points on the r²SCAN+rVV10 structures. Each layer's type of structure is assumed, and it may never have been made in that form. r²SCAN+rVV10's steps are 10% off measured ones in bilayers and 20% in thicker stacks, for BN and dichalcogenides. It puts MoS₂'s above those of WS₂, MoSe₂ and WSe₂, where the one study of all four puts it lowest. Barriers, binding energies and gaps weren't checked against measurements, and the one wall's width that was is 51% too large. "], "members": [{"member": "α-In₂Se₃ (fourfold side down)", "note": "In r²SCAN+rVV10, rev-vdW-DF2, rev-vdW-DF2 with spin–orbit coupling, optB86b-vdW and LDA a gap is under 0.15 eV, or closed. So small a gap is rough, since the k-mesh and the smearing can move it by a few hundredths of an eV or more. Its own record lists a doubt.", "r²SCAN+rVV10": -0.031, "HSE06": 0.21}, {"member": "α-In₂Se₃ (fourfold side up)", "r²SCAN+rVV10": 1.022, "LDA": 0.415, "HSE06": 1.371}], "agreement": {"margin": 0.02, "all methods": {"on_each_member's_sign": {"agree": 1, "disagree": 1}, "on_each_pair's_order": {"agree": 1, "disagree": 0}}, "HSE06 against r²SCAN+rVV10": {"on_each_member's_sign": {"agree": 1, "disagree": 1}, "on_each_pair's_order": {"agree": 1, "disagree": 0}, "mean_difference": 0.295, "mean_absolute_difference_as_percent_of_the_mean_size": 56.0, "mean_absolute_difference_in_changes_between_members_as_percent_of_their_mean_size": 10.3}}}]}